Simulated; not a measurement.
{"formula": "NpTeO6", "space_group": "R-3", "property": "orbital make-up of the electronic states", "method": {"name": "r²SCAN, with Löwdin's projections of the states", "program": "our DFT code", "known_error": "In our tests on 61 crystals, our DFT code and VASP agreed within 0.05 eV on a centre and 1 point on a share nine times in ten, but another choice of orbitals often changes a share by 10 to 60% of itself, and typically moves a centre by 0.1 eV, or by 0.3 for an early metal's d and 0.7 for a metal's p."}, "notes": ["Our DFT code projects the states on free atoms' orbitals, made orthogonal by Löwdin's method, and our own script averages over energy, so counts and shares are approximate.", "A shell's centre is the mean energy of the middle 80% of its filled states, over all its element's atoms, and its marks are the means around their 10% and 90% points. Its count includes its share of the bonds, so a formally empty shell has one too.", "What a shell has below the lowest energy that is counted, as in the 2s bands of N, O and F, is left out, so its count can be short.", "Energies are from the valence-band top, and states are counted down to −12 eV, or −17 for Te 5s. A shell may have gaps between its marks, so its centre is a mean and needn't be a level. Weight in a distant band can pull a mark far out, and the centre too.", "In reality the 5f states of Np are much changed by spin–orbit coupling and by correlation, which are left out, so their figures are only a rough guide.", "The shares of the highest filled and the lowest empty state are means over any states that are degenerate with them. Those within 0.3 eV can differ, since a flatter band nearby can outweigh that state.", "The rest of the states lies in shells that aren't named, such as most elements' outer s, or in no orbital, as between the atoms. Most metals' empty p shells aren't projected on, so their neighbours' counts and shares take in part of that weight.", "The d shell of Np is wide enough to take in part of the neighbours' states, so its weight in the filled states can be too high.", "These states are calculated without spin–orbit coupling, which would split Te 5p.", "The remaining notes are on the crystal's structure and ground state.", "A partly filled 5f shell has several states in r²SCAN, and a calculation can end in one that is up to 0.1 eV per atom above the lowest, with another gap and another ranking of the magnetic orders.", "The ground state's moments on neptunium are the spins alone, without the orbital moments that spin–orbit coupling brings. The real moments on neptunium, and their order, may be quite different, or they may vanish.", "r²SCAN puts the filled 5f levels of neptunium too high and the empty ones too low, so the real gap may be much wider than r²SCAN's, as it was by 1.5 to 2 eV in our tests of three dioxides.", "With spin–orbit coupling a gap in r²SCAN is usually too narrow, so it needn't be nearer the real one than the gap without.", "r²SCAN can choose the wrong magnetic order, or give one to a crystal that really has none."], "structure": {"cell": {"a": 5.31, "c": 13.77}, "sites": [["Np", "3a", 0, 0, 0], ["Te", "3b", 0, 0, 0.5], ["O", "18f", 0.0127, 0.4071, 0.247]], "relaxed_in": "r²SCAN", "starting_structure": "a guess, made by putting other elements into another crystal's structure, and relaxing or resizing it with learned potentials"}, "values": {"filled_shells": {"Np 6d": {"electrons_per_atom": 1.6, "centre_eV": -3.48, "lower_mark_eV": -6.6, "upper_mark_eV": -1.9}, "Np 5f": {"electrons_per_atom": 3.5, "centre_eV": -1.55, "lower_mark_eV": -3.9, "upper_mark_eV": 0.0}, "Te 5s": {"electrons_per_atom": 0.7, "centre_eV": -9.59, "lower_mark_eV": -15.1, "upper_mark_eV": -8.0}, "Te 5p": {"electrons_per_atom": 1.1, "centre_eV": -5.45, "lower_mark_eV": -6.3, "upper_mark_eV": -3.7}, "O 2p": {"electrons_per_atom": 4.7, "centre_eV": -2.35, "lower_mark_eV": -5.4, "upper_mark_eV": -0.7}}, "shares_within_0.3_eV_of_the_valence_band_top_percent": {"Np 5f": 86, "O 2p": 13, "the rest": 1}, "shares_within_0.3_eV_of_the_conduction_band_bottom_percent": {"Np 5f": 77, "O 2p": 10, "Te 5s": 7, "Np 6d": 1, "the rest": 6}, "shares_of_the_highest_filled_state_percent": {"Np 5f": 97, "O 2p": 3, "the rest": 1}, "shares_of_the_lowest_empty_state_percent": {"Np 5f": 78, "O 2p": 9, "Te 5s": 7, "the rest": 6}}, "ground_state": {"method": "r²SCAN", "program": "our DFT code", "energy_above_hull_meV_per_atom": 9, "magnetic_order": "antiferromagnetic"}, "run_times": {"this_property": ["Our DFT code, r²SCAN single point with density of states (16 atoms, 6×6×6 k-mesh, 12×12×12 k-mesh for the density of states, spin-polarised): 28 s on 16 vCPUs (AMD EPYC)."]}}